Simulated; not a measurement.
{"subject": "Diffusion of one Ti adatom on bare monoclinic HfO₂(-111)", "series": ["Adatoms on bare monoclinic HfO₂(-111), in which the adatom changes", "Ti adatoms on bare faces of compounds and semiconductors, in which the substrate changes"], "substrate": "The cell has Hf₃₆O₇₂ and one adatom, in 11.87 × 12.09 Å at 114°, and is 24.3 Å high. The slab was cut from the bulk crystal, with 3 trilayers, of which the lowest is held. Its back is bare. Its lattice constants are r²SCAN+rVV10's. The clean slab was relaxed in each semilocal method, also from one random shake, which found nothing lower by over 0.02 eV.", "method": {"r²SCAN+rVV10": "Plane-wave PAW in the DFT code, with a cutoff of 570 eV (the middle of a smooth one), 2 × 2 k-points centred on Γ, Gaussian smearing of 0.01 eV extrapolated to zero, and a dipole correction. Spin is collinear, with a free moment. Each site and saddle is converged to 0.03 eV/Å on DFT's own forces, and each saddle's DFT curvature along its path is negative or nearly zero, unless a doubt says otherwise. Forces had an SCF tolerance of 1e-6 eV an atom, which is looser than the default. Each energy had the default, and the program's search for lower electronic states.", "rev-vdW-DF2": "Converged in the same way in the same cell, with a cutoff of 510 eV. r²SCAN+rVV10's points didn't give its barriers, so it had a search of its own, from those paths.", "PBEsol": "Converged in the same way in the same cell, with a cutoff of 510 eV. Its points began at r²SCAN+rVV10's, and it had no search of its own for other sites or paths.", "HSE06+D3(BJ)": "Single points on r²SCAN+rVV10's structures, at 510 eV, with the search for lower electronic states. D3 has its published weights, under which its coefficients can jump along a path, so the barriers are HSE06's without it. Only each route's highest saddle was repeated.", "search": "The learned potential PET-MAD-S v1.6.0, corrected to this case's 184 r²SCAN+rVV10 points, proposed the structures. From 31 unlike places it found 14 sites and traced 24 paths between sites. Exchange with the surface's atoms isn't covered. Every energy here is DFT's, but which sites a saddle joins, and the stability of each point in other directions, rest on that corrected potential. One more round let routes stop at minima beneath the surface that lie above the lowest site, and gave no clearly lower route on the corrected potential.", "left_out": "The energies have no zero-point or thermal part, and no spin–orbit coupling. The cell is neutral, and the surface has no defects but those named."}, "known_errors": ["Against 87 measured barriers on flat faces, mostly of metals, r²SCAN+rVV10's median error is 26% (0.08 eV), more often too high than too low, which misses our mark of 20%. Between cases that share an adatom or a substrate and differ by over 0.1 eV, it has the right order in 169 of 186 pairs, with a mean error of 47% of the mean difference. The measurements have errors too, and those of different laboratories sometimes differ severalfold. Only 9 of them aren't on metals (Ge(001), Si(001), TiO2(110), graphene), and there the median error is 31% (0.09 eV), or 26% in PBEsol.", "Against 26 measured adsorption energies of metal atoms, nearly all on metals, r²SCAN+rVV10's median error is 26% (0.53 eV; always guessing the measured median gives 15%), and it binds too strongly in 21. That misses our mark of 10%.", "A harder search from other starts, begun on another potential, was made for 19 random cases of this sort (4 slower ones, on the less symmetric faces above all, had not ended, and may do worse). It changed 1 of 18 barriers by over 0.03 eV (+0.12 eV), and 3 more had a value in only one of the searches. Rearranged structures are only met by chance, and it met one over 0.1 eV below the usual search's lowest in 4 of those cases. In one its lowest site was 0.1 eV (3%) lower.", "Thicker or wider slabs of this sort weren't tried with an adatom."], "meanings": "An adsorption energy is from the clean slab and the free atom, and is negative where the atom binds. A barrier for hopping is the highest saddle on the lowest route that was found from the adatom's lowest site to a copy of it, less that site's energy. A structure counts as rearranged, and not as a site, if an atom of the slab has left its place, or if the adatom lies over 2 Å below where it would touch the slab from above (by covalent radii).", "doubts": ["Some of these results are doubtful; see the notes after them."], "energies_eV": {"barrier for hopping, in the easiest direction": {"r²SCAN+rVV10": 1.189, "rev-vdW-DF2": 1.187, "PBEsol": 1.383, "HSE06": 1.045}, "barrier for hopping, in any other direction": {"r²SCAN+rVV10": 1.476, "rev-vdW-DF2": 1.601, "PBEsol": 1.863, "HSE06": 1.443}, "adsorption energy": {"r²SCAN+rVV10": -3.013, "rev-vdW-DF2": -3.402, "PBEsol": -3.785, "HSE06+D3(BJ)": -2.948}, "adsorption energy in the rearranged structure": {"r²SCAN+rVV10": -3.112}}, "agreement_between_methods": ["The barrier for hopping spans 0.338 eV among these 4 methods, or 28% of their mean size.", "The adsorption energy spans 0.837 eV among these 4 methods, or 25% of their mean size.", "They agree on the sign of each energy that more than one of them gives."], "routes_in_r²SCAN+rVV10": {"barrier for hopping, in the easiest direction": "On the corrected potential the route has 5 moves, of 3.2, 0.6, 1.8, 1.8 and 1.6 Å, and advances by (-6.3, -3.7) Å.", "barrier for hopping, in any other direction": "On the corrected potential the route has 5 moves, of 1.6, 3.6, 1.9, 1.6 and 0.7 Å, and advances by (-0.7, -7.4) Å."}, "sites_and_saddles_in_r²SCAN+rVV10": {"lowest site": {"nearest_neighbours_A": "1 O at 1.94, 1 O at 2.00, 1 O at 2.37, 1 Hf at 2.73, 1 Hf at 2.79", "height_over_the_clean_slab's_outermost_atom_A": 0.51, "most_displaced_atom_of_the_slab": "O, by 1.22 Å, with its neighbours 1 Ti at 1.94, 1 Hf at 2.12, 1 Hf at 2.20 Å", "adatom's_Bader_charge_e": 0.94, "adatom's_Hirshfeld_moment_muB": 1.47, "cell's_moment_muB": 2.0, "highest_filled_and_lowest_empty_level_at_the_sampled_k_points_from_the_vacuum_eV": {"r²SCAN+rVV10": [-3.49, -2.51], "HSE06+D3(BJ)": [-3.88, -2.08]}, "atoms_around_the_adatom_A": "Ti 0.00 0.00 0.00; O -1.48 1.21 -0.33; O 1.48 1.26 -0.47; O 1.48 -1.23 -1.39; Hf -0.58 -2.09 -1.66; Hf -0.01 2.36 -1.47; Hf 2.64 0.44 -1.98; O 1.00 1.43 -2.99; Hf -2.95 0.71 -1.77; O -2.53 -1.30 -2.34; O -1.74 2.23 -2.69; O 0.73 -3.67 -1.48; O -1.82 -3.52 -0.90"}, "saddle of the hop in the easiest direction": {"energy_over_the_lowest_site_eV": 1.189, "nearest_neighbours_A": "1 O at 1.86, 1 Hf at 2.78, 1 O at 2.79, 1 Hf at 2.97", "height_over_the_clean_slab's_outermost_atom_A": 0.84, "most_displaced_atom_of_the_slab": "O, by 0.99 Å, with its neighbours 1 Ti at 1.86, 2 Hf at 2.17 Å", "adatom's_Bader_charge_e": 0.66, "adatom's_Hirshfeld_moment_muB": -0.03, "highest_filled_and_lowest_empty_level_at_the_sampled_k_points_from_the_vacuum_eV": {"r²SCAN+rVV10": [-3.86, -2.29], "HSE06+D3(BJ)": [-3.9, -1.92]}, "adatom's_rough_share_of_the_motion_along_the_path": 0.74, "atoms_around_the_adatom_A": "Ti 0.00 0.00 0.00; O 0.63 1.57 -0.77; Hf -0.97 1.36 -2.22; O -0.31 -0.66 -2.70; Hf 1.69 -1.44 -1.98; O -2.40 -1.64 -0.83; O 0.39 -2.88 -1.27; O -2.90 0.75 -1.96; Hf -1.44 -2.63 -2.29; Hf 2.15 2.83 -1.68; O 0.35 2.84 -3.00; O 3.63 -0.68 -1.91"}, "saddle of the hop in another direction": {"energy_over_the_lowest_site_eV": 1.476, "nearest_neighbours_A": "1 O at 1.99, 1 O at 2.61, 1 Hf at 2.83, 1 Hf at 2.96", "height_over_the_clean_slab's_outermost_atom_A": 0.98, "most_displaced_atom_of_the_slab": "O, by 0.21 Å", "adatom's_Bader_charge_e": 0.49, "adatom's_Hirshfeld_moment_muB": 1.79, "cell's_moment_muB": 2.0, "highest_filled_and_lowest_empty_level_at_the_sampled_k_points_from_the_vacuum_eV": {"r²SCAN+rVV10": [-3.91, -2.62], "HSE06+D3(BJ)": [-4.06, -2.15]}, "adatom's_rough_share_of_the_motion_along_the_path": 0.88, "atoms_around_the_adatom_A": "Ti 0.00 0.00 0.00; O -0.50 -0.83 -1.74; O 0.25 1.46 -2.15; Hf 1.54 -0.32 -2.35; Hf -1.80 0.99 -2.13; O -2.94 -0.63 -1.48; O -0.29 -3.40 -0.97; Hf -1.82 -2.54 -1.88; O 3.44 -0.76 -1.62; O 0.36 3.94 -0.97; O -2.36 2.99 -1.54; O 1.83 -2.31 -2.90"}, "other site 1": {"energy_over_the_lowest_site_eV": 0.226, "nearest_neighbours_A": "1 O at 2.00, 1 O at 2.15, 1 Hf at 2.92, 1 Hf at 2.98, 1 O at 3.06, 1 Hf at 3.30", "height_over_the_clean_slab's_outermost_atom_A": 0.76, "most_displaced_atom_of_the_slab": "O, by 0.23 Å", "adatom's_Bader_charge_e": 0.69, "adatom's_Hirshfeld_moment_muB": 2.66, "cell's_moment_muB": 4.0, "highest_filled_and_lowest_empty_level_at_the_sampled_k_points_from_the_vacuum_eV": {"r²SCAN+rVV10": [-3.44, -2.42]}, "atoms_around_the_adatom_A": "Ti 0.00 0.00 0.00; O 0.14 1.86 -0.72; O -0.04 -0.42 -2.11; Hf 1.33 1.17 -2.32; Hf -2.04 -1.10 -1.88; O -2.57 1.06 -1.28; Hf 1.17 -2.25 -2.11; O -0.78 -2.83 -1.81; O 3.11 1.12 -1.23; Hf -1.39 2.88 -1.71; O 2.38 -0.69 -2.90; O -0.39 2.19 -3.26"}, "other site 2": {"energy_over_the_lowest_site_eV": 1.013, "nearest_neighbours_A": "1 O at 1.88, 1 Hf at 2.97", "height_over_the_clean_slab's_outermost_atom_A": 1.81, "most_displaced_atom_of_the_slab": "O, by 0.15 Å", "adatom's_Bader_charge_e": 0.44, "adatom's_Hirshfeld_moment_muB": 2.15, "cell's_moment_muB": 2.0, "highest_filled_and_lowest_empty_level_at_the_sampled_k_points_from_the_vacuum_eV": {"r²SCAN+rVV10": [-3.48, -2.21]}, "atoms_around_the_adatom_A": "Ti 0.00 0.00 0.00; O 0.60 -0.29 -1.76; Hf -1.12 0.66 -2.67; O -2.26 -1.34 -2.41; O 0.21 2.24 -2.80; Hf 1.58 -1.15 -3.31; O 0.37 -2.78 -2.89; O -2.21 2.52 -2.30"}, "rearranged structure": {"energy_over_the_lowest_site_eV": -0.099, "nearest_neighbours_A": "1 O at 1.85, 1 O at 2.01, 1 Hf at 2.72, 1 Hf at 3.03", "height_over_the_clean_slab's_outermost_atom_A": 0.7, "most_displaced_atom_of_the_slab": "O, by 1.64 Å, with its neighbours 1 Ti at 1.85, 1 Hf at 1.96 Å", "adatom's_Bader_charge_e": 0.83, "adatom's_Hirshfeld_moment_muB": 0.09, "highest_filled_and_lowest_empty_level_at_the_sampled_k_points_from_the_vacuum_eV": {"r²SCAN+rVV10": [-4.11, -2.66]}, "atoms_around_the_adatom_A": "Ti 0.00 0.00 0.00; O -1.83 0.23 -0.11; O 1.76 0.72 -0.67; Hf 0.49 1.98 -1.79; Hf -0.07 -2.41 -1.84; O 1.92 -1.69 -1.89; Hf -2.64 0.27 -1.90; O -1.35 1.75 -2.78; O -2.05 -1.69 -2.53; O 1.51 1.04 -3.23; Hf 3.06 -0.01 -2.16; O -0.64 3.71 -1.22"}}, "in_the_other_searches": {"rev-vdW-DF2": {"lowest site": {"nearest_neighbours_A": "1 O at 1.90, 1 O at 1.98, 1 O at 2.51, 1 Hf at 2.72, 1 Hf at 2.79", "size_of_the_adatom's_moment_muB": 1.32}, "saddle of the easiest hop": {"nearest_neighbours_A": "1 O at 1.90, 1 O at 2.75, 1 O at 2.80, 1 Hf at 2.81, 1 Hf at 2.97", "size_of_the_adatom's_moment_muB": 1.58}}}, "clean_surface": {"band_edges_on_a_Γ_centred_2x2_mesh_from_the_vacuum_eV": {"r²SCAN+rVV10": [-6.84, -2.36], "HSE06+D3(BJ)": [-7.53, -1.91]}, "the_same_at_the_k_points_of_the_adatom's_runs,_which_can_miss_the_edges": {"r²SCAN+rVV10": [-6.84, -2.36], "HSE06+D3(BJ)": [-7.53, -1.91]}}, "free_atom": {"moment_muB": {"r²SCAN+rVV10": 4.0, "rev-vdW-DF2": 3.5, "PBEsol": 4.0, "HSE06+D3(BJ)": 2.0}, "note": "Each is that method's lowest state, while the real atom has 2 unpaired electrons (by ASE's table)."}, "notes_on_the_results": {"doubts": ["The search in rev-vdW-DF2 ended with a site or path that DFT hadn't converged and that might change a barrier.", "The search met a structure in which the atom has gone beneath the surface, or displaced or reacted with its atoms, and which is 0.10 eV lower in r²SCAN+rVV10 and 0.11 eV lower in rev-vdW-DF2. So any barriers are those of a metastable adatom, and the barrier to that structure, which wasn't calculated, may be lower.", "In r²SCAN+rVV10 and rev-vdW-DF2 a path between sites that is lower than the hop leads down into a rearranged structure, on the corrected potential. It wasn't counted as a hop, so the atom may well sink or react before it hops, and no rates are given.", "In r²SCAN+rVV10 the spin differs between a site and its saddle. The barrier assumes that it changes freely, and a crossing of the two states elsewhere on the path could lie higher."]}, "run_times": ["r²SCAN+rVV10 relaxation of a clean slab (108 atoms): 314 s on 16 vCPUs (AMD EPYC).", "search for sites and paths on the learned potential PET-MAD-S v1.6.0 (109 atoms): 7,328 s on 16 vCPUs (AMD EPYC).", "r²SCAN+rVV10 single points that steer the search in the DFT code, 35 runs (109 atoms): 658 to 4,240 s each on 16 vCPUs (AMD EPYC, AMD EPYC 9755, Intel Xeon, Intel Xeon 6975P-C).", "search for sites and paths on the learned potential PET-MAD-S v1.6.0, corrected to the DFT points so far, 16 runs (109 atoms): 4,028 to 11,750 s each on 16 vCPUs (AMD EPYC, Intel Xeon).", "r²SCAN+rVV10 points that settle a minimum, and its search for lower states, in the DFT code, 3 runs (109 atoms): 1,689 to 8,284 s each on 16 vCPUs (AMD EPYC, Intel Xeon).", "r²SCAN+rVV10 points that settle a saddle, and its search for lower states, in the DFT code, 9 runs (109 atoms): 1,786 to 8,180 s each on 16 vCPUs (AMD EPYC, Intel Xeon).", "r²SCAN+rVV10 points that settle a saddle, and its search for lower states, in the DFT code, 3 runs (109 atoms): 134 to 520 s each on one H100.", "r²SCAN+rVV10 single points that steer the search in the DFT code, 2 runs (109 atoms): 22 to 35 s each on one H100.", "r²SCAN+rVV10 points that settle a minimum, and its search for lower states, in the DFT code (109 atoms): 124 s on one H100.", "r²SCAN+rVV10 single point of a clean slab, with the search for lower states, in the DFT code (108 atoms): 227 s on 16 vCPUs (AMD EPYC).", "r²SCAN+rVV10 states of a free atom in the DFT code (1 atoms): 54 s on 8 vCPUs (AMD EPYC).", "r²SCAN+rVV10 single point of a clean slab, for its band edges, in the DFT code (108 atoms): 9 s on one H200.", "r²SCAN+rVV10 single points for the adatom's vibrations in the DFT code, 3 runs (109 atoms): 45 to 51 s each on one H100.", "rev-vdW-DF2 relaxation of a clean slab, 2 runs (108 atoms): 100 to 185 s each on 16 vCPUs (AMD EPYC, Intel Xeon 6975P-C).", "rev-vdW-DF2 single point of a clean slab, with the search for lower states, in the DFT code (108 atoms): 292 s on 16 vCPUs (Intel Xeon).", "rev-vdW-DF2 states of a free atom in the DFT code (1 atoms): 124 s on 8 vCPUs (AMD EPYC).", "rev-vdW-DF2 points that settle a saddle, and its search for lower states, in the DFT code, 18 runs (109 atoms): 59 to 397 s each on one H100.", "rev-vdW-DF2 points that settle a minimum, and its search for lower states, in the DFT code, 5 runs (109 atoms): 59 to 137 s each on one H100.", "rev-vdW-DF2 single points that steer the search in the DFT code, 38 runs (109 atoms): 16 to 59 s each on one H100.", "PBEsol relaxation of a clean slab, 2 runs (108 atoms): 100 to 491 s each on 16 vCPUs (Intel Xeon, Intel Xeon 6975P-C).", "PBEsol single point of a clean slab, with the search for lower states, in the DFT code (108 atoms): 836 s on 16 vCPUs (Intel Xeon).", "PBEsol states of a free atom in the DFT code (1 atoms): 69 s on 8 vCPUs (AMD EPYC).", "PBEsol points that settle a saddle, and its search for lower states, in the DFT code, 2 runs (109 atoms): 65 to 84 s each on one H100.", "PBEsol points that settle a minimum, and its search for lower states, in the DFT code, 2 runs (109 atoms): 55 to 58 s each on one H100.", "HSE06+D3(BJ) single point of a clean slab, with the search for lower states, in the DFT code (108 atoms): 1,748 s on 32 vCPUs (AMD EPYC).", "HSE06+D3(BJ) states of a free atom in the DFT code (1 atoms): 41 s on 8 vCPUs (AMD EPYC).", "HSE06+D3(BJ) single point of a clean slab, for its band edges, in the DFT code (108 atoms): 179 s on 32 vCPUs (AMD EPYC).", "HSE06+D3(BJ) single points, with the search for lower states, in the DFT code (109 atoms): 401 s on one H100."]}